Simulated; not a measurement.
{"formula": "Tb(OH)3", "space_group": "P6_3/m", "property": "electric field gradients and quadrupole couplings", "method": {"name": "r²SCAN", "program": "our DFT code", "known_error": "In our tests on 74 crystals, 83 quadrupole couplings of various elements lay typically 10% from the measured ones, and within 25% four times in five, though small ones can be far off."}, "notes": ["The gradients are for atoms at rest. Vzz is the tensor's principal value of largest size. A coupling is the size of eQVzz/h, for the isotope's tabulated quadrupole moment Q (Stone, IAEA, INDC(NDS)-0833, 2021).", "Our tests had no ²H. Where water or a CH₃, NH₃ or NH₄ group turns, a measured coupling is an average, and can be far smaller.", "Any hyperfine field from the 4f moments of Tb is left out.", "The remaining notes are on the crystal's structure and ground state.", "Tb is calculated as trivalent, with its 4f electrons held in the core, so their moment and levels are left out. Its PAW file is pslibrary's, regenerated with an added f projector that was set by agreement with VASP.", "The gap in r²SCAN is usually too narrow, but the 4f levels that are left out, above all Pr's and Tb's, can really lie inside a wide gap, and make the real one narrower still."], "values": {"sites": {"Tb": {"Vzz_1e21_V_per_m2": null}, "O": {"Vzz_1e21_V_per_m2": 12.8, "asymmetry": 0.05, "Vzz_axis": "at right angles to c (towards a neighbouring H)", "isotope": "17O", "quadrupole_coupling_size_MHz": 7.91, "highest_NQR_line_MHz": 2.37}, "H": {"Vzz_1e21_V_per_m2": 4.52, "asymmetry": 0.01, "isotope": "2H", "quadrupole_coupling_size_MHz": 0.312, "highest_NQR_line_MHz": 0.235}}}, "structure": {"cell": {"a": 6.28, "c": 3.556}, "sites": [["Tb", "2c", "1/3", "2/3", 0.25], ["O", "6h", 0.3951, 0.0834, 0.25], ["H", "6h", 0.2761, 0.1373, 0.25]], "relaxed_in": "r²SCAN", "starting_structure": "a measured one from the Crystallography Open Database"}, "ground_state": {"method": "r²SCAN", "program": "our DFT code", "energy_above_hull_meV_per_atom": 0, "magnetic_order_without_4f_moments": "none"}, "notes_on_the_results": {"notes": ["In 10²¹ V/m², Vzz comes out as −8.18 (asymmetry 0.00) at Tb. That isn't given as a value, since the 4f electrons are frozen as a round shell, which leaves out their own gradient.", "Among the atoms of O, Vzz lies along 3 different directions.", "By Löwdin's projections, O's p orbital along the axis of Vzz holds 1.47 electrons, and the two across it 1.79 each on average. These counts move charge from anions to cations, so they compare only between sites with like neighbours, and to about 0.03 electron. In our tests such counts followed large changes of a gradient, but not always those of about 10%.", "The remaining notes are on the crystal's structure and ground state.", "Only estimates put some other structures of this formula higher, so one may still be lower. They rest partly on stored DFT results in VASP's r²SCAN, shifted by a fit to the scale of our DFT code's r²SCAN, and partly on a structure that a learned potential relaxed, and DFT didn't."]}, "run_times": {"this_property": ["Our DFT code, r²SCAN single point with electric field gradients (14 atoms, 396 k-points): 6 s on 4 vCPUs (AMD EPYC).", "Our DFT code, r²SCAN single point (14 atoms, 396 k-points): 9 s on 4 vCPUs (AMD EPYC).", "Together these used 60 vCPU-seconds."]}}